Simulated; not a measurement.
{"film": "amorphous In–Ga oxide (In:Ga = 3:1)", "defect": "none", "method": "Plane-wave PAW DFT in VASP 6.6.1, with the potentials In_d, Ga_d_GW, Zn, O and H, at 450 eV, in a periodic amorphous cell of about 72 metal atoms, made self-consistent at the one k-point (¼, ¼, ¼). Each run begins with a rough one in PBEsol, which in a charged cell gives a BRMIX warning, as it starts from neutral atoms. Every run is a single point at a structure that r²SCAN relaxed in our DFT code, in a cell that a learned potential had quenched. The O K edge is the absorption of X-rays by one O's 1s electron, in the dipole approximation, as the mean of three polarisations. The cell is made self-consistent, without spin, with a whole 1s electron or half of one taken from that O and from the cell, in the meta-GGA r²SCAN or LAK. With that density held, the empty levels are found at four special k-points. A line's energy is its level, plus the cost in total energy of the whole hole in the same functional, plus one constant for each method, which puts crystalline ZnO's highest peak at 537.6 eV, the median of seven published spectra, which span 1.1 eV. Lines are Gaussians, 1 eV wide at half height, and there are no vibrations or excitations of a second electron. Everything is for 528 to 548 eV. The edge is where the cross-section first reaches 0.25 Mb, the mean energy is weighted by it, and a peak is a maximum that stands out by 3% of the highest. An initial-state shift is the depth of r²SCAN's 1s level with no hole, less the mean in the perfect cell. The O were drawn at random. In, Ga and Zn count as bonded to O within 2.65, 2.35 and 2.5 Å, and to H within 2.45, 2.2 and 2.25, and H to O within 1.3.", "film's_making": "The film is modelled by 8 cubic, periodic and stoichiometric cells of 180 atoms, with no surface and no hydrogen of their own. A learned potential cooled each from a melt, at 10 K/ps from 1,900 to 700 K, at no pressure. r²SCAN relaxed the cells to zero pressure, though a cube keeps a shear stress of about 1 GPa, and aged them: it put a vacancy (neutral, and +2) or a proton at each O, or a hydride beside each metal atom, relaxed, undid that and relaxed again, and kept any form that was over 0.04 eV lower with no O–O or metal–metal bond. A wider search can still find lower ones. A sputtered or ALD film isn't made so, and its structure may differ.", "known_errors": "At three sites in r²SCAN with a whole hole, a 3×3×3 mesh in place of the four k-points changed the cross-section by 1% on average, and moved the edge and peaks by at most 0.1 eV, though a faint peak can come or go. No larger cell was tried, and no second code has repeated a spectrum.", "lab_check": "Six measured peaks of crystalline β-Ga₂O₃, In₂O₃ and Mg(OH)₂ were compared with our nearest ones. On the scale that we had fixed beforehand, from the highest peaks of ZnO and MgO, r²SCAN's with a whole hole were 1.0 eV off on average, or 30% of the peaks' spacing, which misses our bar of 15%. That matched different peaks of MgO, so after seeing the spectra we set the scale here on ZnO alone. On it the miss is 0.5 eV (15%) with a whole hole in either functional, which is no fresh test. Half a hole does as well on the oxides, but gives no separate first peak in the hydroxide. The heights weren't checked, and we found no measured spectrum of a film like these or of a defect.", "summary_of": "O K edges", "density_g/cm³": 6.51, "cells": 8, "the edge of an O drawn at random, in eV": {"values": 64, "mean": {"r²SCAN, whole hole": 531.89, "r²SCAN, half a hole": 531.79, "LAK, whole hole": 531.86}, "standard_deviation": {"r²SCAN, whole hole": 0.43, "r²SCAN, half a hole": 0.46, "LAK, whole hole": 0.44}, "least": {"r²SCAN, whole hole": 530.9, "r²SCAN, half a hole": 530.86, "LAK, whole hole": 530.85}, "most": {"r²SCAN, whole hole": 532.96, "r²SCAN, half a hole": 532.9, "LAK, whole hole": 532.94}, "mean_by_the_atom's_neighbours,_or_for_a_hydroxyl's_H_by_its_O's": {"In2Ga (12 values)": {"r²SCAN, whole hole": 531.8, "r²SCAN, half a hole": 531.71, "LAK, whole hole": 531.76}, "In2Ga2 (6 values)": {"r²SCAN, whole hole": 532.34, "r²SCAN, half a hole": 532.22, "LAK, whole hole": 532.32}, "In3 (11 values)": {"r²SCAN, whole hole": 531.39, "r²SCAN, half a hole": 531.25, "LAK, whole hole": 531.36}, "In3Ga (16 values)": {"r²SCAN, whole hole": 532.11, "r²SCAN, half a hole": 532.01, "LAK, whole hole": 532.08}, "In4 (11 values)": {"r²SCAN, whole hole": 531.63, "r²SCAN, half a hole": 531.5, "LAK, whole hole": 531.59}, "InGa2 (8 values)": {"r²SCAN, whole hole": 532.29, "r²SCAN, half a hole": 532.29, "LAK, whole hole": 532.27}}}, "the mean energy of an O drawn at random, in eV": {"values": 64, "mean": {"r²SCAN, whole hole": 538.38, "r²SCAN, half a hole": 538.6, "LAK, whole hole": 538.36}, "standard_deviation": {"r²SCAN, whole hole": 0.25, "r²SCAN, half a hole": 0.3, "LAK, whole hole": 0.25}, "least": {"r²SCAN, whole hole": 537.93, "r²SCAN, half a hole": 538.01, "LAK, whole hole": 537.87}, "most": {"r²SCAN, whole hole": 538.89, "r²SCAN, half a hole": 539.24, "LAK, whole hole": 538.91}, "mean_by_the_atom's_neighbours,_or_for_a_hydroxyl's_H_by_its_O's": {"In2Ga (12 values)": {"r²SCAN, whole hole": 538.42, "r²SCAN, half a hole": 538.64, "LAK, whole hole": 538.39}, "In2Ga2 (6 values)": {"r²SCAN, whole hole": 538.49, "r²SCAN, half a hole": 538.79, "LAK, whole hole": 538.48}, "In3 (11 values)": {"r²SCAN, whole hole": 538.22, "r²SCAN, half a hole": 538.34, "LAK, whole hole": 538.21}, "In3Ga (16 values)": {"r²SCAN, whole hole": 538.38, "r²SCAN, half a hole": 538.64, "LAK, whole hole": 538.38}, "In4 (11 values)": {"r²SCAN, whole hole": 538.25, "r²SCAN, half a hole": 538.37, "LAK, whole hole": 538.24}, "InGa2 (8 values)": {"r²SCAN, whole hole": 538.63, "r²SCAN, half a hole": 538.97, "LAK, whole hole": 538.6}}}, "film's_spectrum,_as_the_mean_of_64_O": {"cross-section_in_Mb_at_every_0.5_eV_from_528_eV": {"r²SCAN, whole hole": "0.00 0.00 0.00 0.00 0.01 0.02 0.07 0.16 0.34 0.58 0.82 0.96 0.97 0.89 0.77 0.68 0.66 0.66 0.67 0.69 0.70 0.70 0.68 0.65 0.61 0.57 0.53 0.49 0.44 0.39 0.36 0.35 0.33 0.32 0.31 0.31 0.31 0.31 0.32 0.32 0.33", "r²SCAN, half a hole": "0.00 0.00 0.00 0.01 0.02 0.05 0.11 0.21 0.36 0.56 0.78 0.93 0.98 0.94 0.85 0.79 0.77 0.78 0.80 0.83 0.85 0.86 0.85 0.81 0.78 0.74 0.70 0.63 0.56 0.51 0.46 0.43 0.40 0.39 0.37 0.36 0.36 0.36 0.36 0.36 0.37", "LAK, whole hole": "0.00 0.00 0.00 0.00 0.01 0.02 0.07 0.17 0.35 0.59 0.80 0.93 0.94 0.87 0.77 0.68 0.64 0.63 0.64 0.66 0.67 0.66 0.65 0.62 0.58 0.55 0.51 0.48 0.43 0.39 0.37 0.35 0.33 0.32 0.31 0.31 0.30 0.31 0.31 0.32 0.32"}, "peaks_in_eV_(and_Mb)": {"r²SCAN, whole hole": "533.8 (0.98), 538.0 (0.70)", "r²SCAN, half a hole": "534.0 (0.98), 538.5 (0.86)", "LAK, whole hole": "533.8 (0.95), 538.0 (0.67)"}, "edge_eV": {"r²SCAN, whole hole": 531.77, "r²SCAN, half a hole": 531.67, "LAK, whole hole": 531.74}, "mean_energy_eV": {"r²SCAN, whole hole": 538.38, "r²SCAN, half a hole": 538.6, "LAK, whole hole": 538.37}}}